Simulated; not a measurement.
{"formula": "Li4Yb3Ge2N6", "space_group": "C2/m", "property": "band gap", "method": {"name": "HSE06, without phonons or spin–orbit coupling, but for the values that name the coupling", "program": "dft", "known_error": "In our tests on two compounds of divalent ytterbium, HSE06's gap without spin–orbit coupling was 0.3 and 0.85 eV narrower than the measured one."}, "notes": ["The change that spin–orbit coupling makes to the gap is from HSE06 made self-consistent with it.", "HSE06 puts ytterbium's filled 4f levels too high, so a gap that starts from them is too narrow, and far too narrow with the coupling.", "Coordinates of k are in the reciprocal axes of the conventional cell.", "The remaining notes are on the crystal's structure and ground state.", "r²SCAN binds trivalent Yb too weakly, by about 0.6 eV for each Yb atom beyond its usual error, and divalent YbCl₂ by 0.4, in our tests against measurement."], "caution": "The crystal's structure or ground state is in some doubt; see the notes after the results.", "values": {"band_gap_eV": 1.65, "gap_type": "direct", "valence_top_at": "Γ", "conduction_bottom_at": "Γ", "least_direct_gap_eV": 1.65, "band_gap_with_spin_orbit_eV": 1.14, "least_direct_gap_with_spin_orbit_eV": 1.14}, "structure": {"cell": {"a": 5.775, "b": 10.153, "c": 6.04, "beta": 91.28}, "sites": [["Li", "8j", 0.1388, 0.3201, 0.8748], ["Yb", "2a", 0, 0, 0], ["Yb", "4h", 0, 0.1737, 0.5], ["Ge", "4i", 0.3834, 0, 0.6797], ["N", "4i", 0.283, 0, 0.3556], ["N", "8j", 0.2161, 0.3451, 0.2032]], "relaxed_in": "r²SCAN", "starting_structure": "a guess, made by putting other elements into another crystal's structure, and relaxing or resizing it with learned potentials"}, "ground_state": {"method": "r²SCAN", "program": "dft", "energy_above_hull_meV_per_atom": 195, "band_gap_eV": 0.0, "band_gap_with_spin_orbit_eV": 0.0, "magnetic_order": "none"}, "notes_on_the_results": {"notes": ["The valence bands are as high at a point near k = (0.59, 0, 0.42), to within 0.01 eV.", "The structure was relaxed as a metal's, since r²SCAN leaves it no gap.", "The remaining notes are on the crystal's structure and ground state.", "r²SCAN puts ytterbium's filled 4f states too high, which often closes a gap. In that functional the crystal's electrons nearly fill whole bands, so the real one may well be a semiconductor.", "Spin–orbit coupling takes the ground state's density of states at the Fermi level from 0.10 to 2.07 per eV per atom. So large a change may come from a sharp peak, and is then unreliable."]}, "run_times": {"this_property": ["HSE06 single point with band energies, 3 runs (15 atoms): from 98 s (4×4×4 k-mesh, bands at 2 k-points) to 4.6 min (90 k-points, bands at 6 k-points) on 16 vCPUs (Intel Xeon), summing to 8.1 min.", "HSE06+SOC single point with band energies (15 atoms, 4×4×4 k-mesh, bands at 1 k-point): 7.7 min on 32 vCPUs (Intel Xeon).", "Together these used 6.3 vCPU-hours."]}}